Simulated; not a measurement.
{"formula": "Cs5Sb2Br12", "space_group": "C2/m", "property": "band gap", "method": {"name": "HSE06, without phonons or spin–orbit coupling", "program": "dft", "known_error": "In our tests HSE06 and r²SCAN disagreed on which magnets are half-metals, as on Co₂MnSi and Co₂FeSi, and we have no test of one spin's gap against measurement."}, "notes": ["HSE06 exaggerates a metal's splitting of the spins, and can make a half-metal of one that really has no such gap, or no moments.", "The calculation keeps the crystal's symmetry, so it could miss a gap that needs orbitals or charges to order, or atoms to pair.", "The remaining notes are on the crystal's structure and ground state.", "Without a U, r²SCAN+rVV10 can turn an insulating oxide or halide with moments into a metal.", "r²SCAN+rVV10 can give a metal moments that are too large, or that the real one lacks, and can choose the wrong order."], "caution": "The crystal's structure or ground state is in some doubt; see the notes after the results.", "values": {"band_gap_eV": 0.0, "gap_of_one_spin_eV": 3.41}, "structure": {"cell": {"a": 21.936, "b": 7.714, "c": 10.751, "beta": 91.77}, "sites": [["Cs", "2a", 0, 0, 0], ["Cs", "4i", 0.3263, 0, 0.9905], ["Cs", "4i", 0.3303, 0, 0.5178], ["Sb", "4i", 0.1602, 0, 0.2486], ["Br", "4i", 0.1613, 0, 0.9861], ["Br", "4i", 0.1594, 0, 0.4989], ["Br", "8j", 0.0747, 0.2631, 0.236], ["Br", "8j", 0.248, 0.2561, 0.7476]], "relaxed_in": "r²SCAN+rVV10", "starting_structure": "a calculated one from the Alexandria database"}, "ground_state": {"method": "r²SCAN+rVV10", "program": "dft", "energy_above_hull_meV_per_atom": 78, "band_gap_eV": 0.0, "band_gap_with_spin_orbit_eV": 0.0, "magnetic_order": "ferromagnetic", "kind_of_order_is_decided_in_this_method": false}, "notes_on_the_results": {"notes": ["It is a half-metal in HSE06: the majority spin has a gap of 3.41 eV, with the Fermi level about 0.2 eV above the gap's lower edge.", "In r²SCAN+rVV10 it isn't a half-metal.", "The remaining notes are on the crystal's structure and ground state.", "The magnetic order is undecided, since the lowest states are too close to rank with confidence.", "By the formula's charges, its Sb has a partly filled s shell, so in the real crystal those ions may split into two valences, and have no moments. In our tests the lowest forms of BaBiO₃, SrBiO₃ and BiO₂ had two Bi sites and no moments."]}, "run_times": {"this_property": ["HSE06 single point with band energies (19 atoms, 15 k-points, bands at 7 k-points, spin-polarised): 1.8 min on 32 vCPUs (Intel Xeon)."]}}